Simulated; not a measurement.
{"formula": "BiPO4", "space_group": "P2_1/m", "property": "point defect", "of": {"defect": "Tb on Bi's site"}, "method": {"name": "r²SCAN supercell at one k-point, searched from several starting structures in PBEsol, corrected for its size, and set against HSE06's band edges, with the 4f electrons of Tb held in the core, as many as Tb³⁺ has", "program": "VASP 6.6.1, with our DFT code for the band edges and the permittivity, and pydefect 0.10.1 for the correction", "known_error": "This sort of defect wasn't checked systematically, but donors' levels deeper than 0.1 eV were 0.4 eV from measured ones on average, and anion vacancies' 0.6 eV; any level at which the 4f shell of Tb gains or loses an electron is missing, and so is any charge that needs one; formation energies were 0.5 eV off for Schottky and Frenkel pairs, nearly all in halides, and a like calculation of neutral oxygen vacancies was 0.8 eV off."}, "notes": ["Charges from +2 to −2 were calculated, in a supercell of 48 atoms whose images lie 9.5 Å apart. There, at one mean-value k-point, away from Γ, VASP relaxed 16 defect structures with PBEsol, and then, with r²SCAN, the best at each charge that the defect held. A relaxation stops, often at its first step in the second functional, once it is predicted to gain under 4 meV more in the first or 8 meV in the second, and that gain is counted. One that runs out of steps may have up to 50 meV left. The size correction (after Kumagai and Oba) uses a static permittivity of 9 to 33 by axis.", "The competing phases have Tb only as trivalent, so a real phase with another valence could raise the defect's least cost.", "The 4f electrons of Tb are held in the core, so any band edge, level or trapping that they would bring is left out.", "O₂ is taken as no richer than at 1000 K and 1 bar, and all else is at 0 K.", "An electron that might trap itself beside it wasn't sought. Only the nearest neighbours are listed, so longer bonds may be left out. In such a compound of Bi, HSE06's gap may be too wide as well as too narrow, and the levels' depths err with it. The edges' error also passes into the formation energies of charged states, and of those with a shallow or localised carrier.", "The remaining notes are on the crystal's structure and ground state.", "With spin–orbit coupling a gap in r²SCAN is usually too narrow, so it needn't be nearer the real one than the gap without."], "caution": "Some of these results are doubtful; see the notes after them.", "values": {"host_band_gap_eV": 5.29, "stable_charges": [0], "further_charges_may_be_stable": true, "transition_levels": [], "formation_energy_with_fermi_level_at_valence_band_top_eV": {"0": 0.47}, "formation_energy_with_fermi_level_in_mid_gap_eV": 0.47, "growth_for_these_energies": {"favours_the_defect": "most", "chemical_potentials_from_elements_at_0_K_eV": {"Tb": -7.34, "Bi": 0.0}, "in_equilibrium_with": ["solid TbPO₄ from the Materials Project"]}}, "structure": {"cell": {"a": 4.729, "b": 7.105, "c": 4.883, "beta": 96.7}, "sites": [["Bi", "2e", 0.1627, 0.25, 0.1398], ["P", "2e", 0.6933, 0.25, 0.6259], ["O", "2e", 0.3675, 0.25, 0.605], ["O", "2e", 0.7639, 0.25, 0.324], ["O", "4f", 0.1741, 0.5801, 0.2094]], "relaxed_in": "r²SCAN", "starting_structure": "a calculated one from the Materials Project"}, "ground_state": {"method": "r²SCAN", "program": "our DFT code", "energy_above_hull_meV_per_atom": 0, "magnetic_order": "none"}, "notes_on_the_results": {"notes": ["Aligned by the mean electrostatic potential, HSE06's valence-band top lies 0.56 eV below r²SCAN's, and its conduction-band bottom 0.22 eV above r²SCAN's, whose gap is 4.51 eV with the supercell's settings. These values leave out spin–orbit coupling, which narrows the ground state's gap by 0.65 eV. Unless it is said below, a deep level stays put while those edges move, so its depth changes by that edge's shift.", "It isn't clear whether one of its orbitals shifts with a band edge from r²SCAN to HSE06, which leaves its level (−1/−2) unsettled.", "At a charge of 0, it has 7 O at 2.27 to 2.58 Å, where Bi had 6 O at 2.18 to 2.50 Å. At a charge of −1, with one unpaired electron and 80% of the atoms' spin on one Bi, it has 7 O at 2.20 to 2.44 Å, where Bi had 6 O at 2.18 to 2.50 Å, and 2 O atoms have moved 0.8 Å towards the defect's site. At a charge of −2, it has 7 O at 2.18 to 2.43 Å, where Bi had 6 O at 2.18 to 2.50 Å, and 2 O atoms have moved 0.9 to 1.0 Å towards the defect's site. At a charge of +1 the defect has the localised hole. It is shared by two O, which close from 2.57 to 2.38 Å and hold 50% and 34% of its orbital.", "The following capture's numbers are only for information, and aren't settled, since the energy of one of its two charges isn't. At a charge of −1 the defect can capture a hole from the valence-band top, which frees 4.54 eV. The atoms then move, by 6.2 amu^½ Å in mass-weighted distance, and give 1.45 eV to phonons, so the emission peaks at 3.08 eV. Of that relaxation, 0.29 eV is the correction for the cell's size, mostly for the ions' polarisation beyond it. The motion and its forces are only those within the cell. By the forces that set off that motion, the phonons' mean energy is 43 meV, and so the Huang–Rhys factor is 34. That makes the band 0.59 eV wide at half its height in the cold, and 0.71 eV at 300 K. The two states' parabolas cross 1.6 eV up, which is the classical barrier to capture without light. Any error in HSE06's gap passes into these energies.", "The energy at a charge of −2 turns on whether one of its orbitals shifts with a band edge from r²SCAN to HSE06, so neither that nor its levels are settled. At a charge of −1, but for the move of the conduction-band bottom to HSE06's, electrons are bound hardly more deeply than in the perfect crystal, if at all, and may lie on the host. So that charge isn't counted. A hole traps itself beside it by 0.55 eV, and in the perfect crystal by 0.55 eV, so the defect hardly binds it, and the energy and levels at a charge of +1 aren't counted. Whether a charge more negative than 0 is stable isn't known, since that turns on an energy that this method can't give.", "These numbers aren't settled, and are only for information. With the Fermi level at the valence-band top, the formation energy came out at −0.08 eV at a charge of +1, 5.01 eV at −1 and 10.06 eV at −2. A localised carrier's energy is from an orbital of the distorted cell without it, and moves with its band edge from r²SCAN to HSE06. Counted from the valence-band top, the runs put the level (+1/0) at 0.55 eV, the level (0/−1) at 4.54 eV and the level (−1/−2) at 5.05 eV.", "The remaining notes are on the crystal's structure and ground state.", "The crystal's relaxation moved far from the starting structure.", "Without spin–orbit coupling, a wide gap in r²SCAN of an oxide of Bi is typically within about 10% of the measured edge of absorption."]}, "run_times": {"this_property": ["Our DFT code, r²SCAN single point (12 atoms, 60 k-points): 10 s on 4 vCPUs (Intel Xeon).", "Our DFT code, HSE06 single point with band energies (12 atoms, 45 k-points, bands at 8 k-points): 61 s on 16 vCPUs (AMD EPYC).", "Our DFT code, r²SCAN single point with band energies (12 atoms, 108 k-points, bands at 4 k-points): 9 s on 4 vCPUs (AMD EPYC).", "Our DFT code, r²SCAN DFPT Γ-point phonons, permittivity and Born charges with their ground state (12 atoms, 60 k-points, further k-points of its own for the field's response): 26 s on 16 vCPUs (AMD EPYC).", "pydefect, finite-size charge corrections, 23 runs: 2 to 3 s each on 4 vCPUs (AMD EPYC), summing to 50 s.", "Its runs, timed or not, include those on the perfect crystal, and any on an element, but not those behind its hull of competing phases."]}}